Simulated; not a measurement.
{"formula": "Pt2CoAl", "space_group": "I4/mmm", "property": "Bader charges", "method": {"name": "r²SCAN, with Bader's analysis of the density", "program": "our DFT code", "known_error": "In our tests on over 100 crystals, our DFT code's and VASP's mean charges of an element differed by 0.01 e in the median, and by about 0.3 e at most, in perchlorates, where our DFT code's match a calculation with all the electrons."}, "notes": ["A Bader charge is not an oxidation state: in a salt it's usually smaller, and in an alloy it also counts how the atoms share the space.", "Our own script averages the atoms' charges, and gives any maximum of the density on a bond between two like atoms of a non-metal or metalloid to those atoms.", "Electrons between the atoms, as in an electride, count as an atom's unless the density has a maximum there.", "The values leave out spin–orbit coupling.", "The remaining notes are on the crystal's structure and ground state.", "r²SCAN puts the magnetic metals Cr, Fe and Co too low in energy beside many of their compounds, so one that has been made can seem unstable, most of all where that element is among its competing phases.", "r²SCAN can give a metal moments that are too large, or that the real one lacks, and can choose the wrong order."], "structure": {"cell": {"a": 3.922, "c": 7.172}, "sites": [["Pt", "4d", 0, 0.5, 0.25], ["Co", "2a", 0, 0, 0], ["Al", "2b", 0, 0, 0.5]], "relaxed_in": "r²SCAN", "starting_structure": "a calculated one from the Alexandria database"}, "values": {"mean_charges_e": {"Pt": -1.28, "Co": 0.43, "Al": 2.14}, "mean_basin_volumes_Å3": {"Pt": 19.8, "Co": 10.6, "Al": 5.0}}, "ground_state": {"method": "r²SCAN", "program": "our DFT code", "energy_above_hull_meV_per_atom": 7, "magnetic_order": "ferromagnetic"}, "run_times": {"this_property": ["Our DFT code, r²SCAN single point with Bader charges (4 atoms, 3,888 k-points, spin-polarised): 1.9 min on 4 vCPUs (Intel Xeon)."]}}